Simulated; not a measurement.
{"formula": "AgMg2InSe4", "space_group": "Cm", "property": "point defect", "of": {"defect": "Ni on Mg's site", "site": ["Mg", "2a", 0.2277, 0, 0.5757]}, "method": {"name": "HSE06 supercell at one k-point, with the atoms held where r²SCAN+rVV10 left them after a search in PBEsol, and corrected for its size", "program": "VASP 6.6.1, with our DFT code for the band gap and the permittivities, and pydefect 0.10.1 for the correction", "known_error": "Twelve levels of V to Ni in five semiconductors, none an oxide or halide, lay 0.2 eV too near the valence band on average and up to 0.75."}, "notes": ["Charges from +2 to −2 were calculated, in a supercell of 48 atoms whose images lie 10.1 Å apart. There, at one mean-value k-point, away from Γ, VASP relaxed 26 defect structures with PBEsol, and then, with r²SCAN+rVV10, the best at each charge that the defect held. A relaxation stops, often at its first step in the second functional, once it is predicted to gain under 4 meV more in the first or 8 meV in the second, and that gain is counted. One that runs out of steps may have up to 50 meV left. The size correction (after Kumagai and Oba) uses a static permittivity of 8.3 to 9.8 by axis. Of two sites it is on the one that is lowest at a charge of 0, by 0.05 eV in PBEsol. Its other charges were started only there, and on another site its levels may differ.", "Where Ni has a partly filled d or f shell, its levels are less sure, since its structures and spins come from semilocal functionals, and a hybrid too can misplace such a shell.", "An electron that might trap itself beside it wasn't sought. Only the nearest neighbours are listed, so longer bonds may be left out.", "The remaining notes are on the crystal's structure and ground state.", "r²SCAN+rVV10 puts Cu's and Ag's filled d levels too high, so such a compound's gap is typically 0.6 to 1.1 eV too narrow, and can close."], "values": {"host_band_gap_eV": 1.16, "stable_charges": [0], "transition_levels": []}, "structure": {"cell": {"a": 15.444, "b": 4.238, "c": 7.34, "beta": 117.11}, "sites": [["Ag", "2a", 0, 0, 0], ["Mg", "2a", 0.2277, 0, 0.5757], ["Mg", "2a", 0.7388, 0, 0.0929], ["In", "2a", 0.4761, 0, 0.52], ["Se", "2a", 0.1876, 0, 0.2022], ["Se", "2a", 0.413, 0, 0.7843], ["Se", "2a", 0.6687, 0, 0.6945], ["Se", "2a", 0.9296, 0, 0.2799]], "relaxed_in": "r²SCAN+rVV10", "starting_structure": "a calculated one, made by putting other elements into a structure from the Materials Project or the Crystallography Open Database and relaxing it with the learned potential PET-OMat"}, "ground_state": {"method": "r²SCAN+rVV10", "program": "our DFT code", "energy_above_hull_meV_per_atom": 36, "magnetic_order": "none"}, "notes_on_the_results": {"notes": ["VASP then ran HSE06 on three of the defect's structures and on the perfect cell, with the atoms held. Those are the states that were stable in r²SCAN or might become so, with any other spin that lay lowest in PBEsol but that neither of the two could hold, and the hybrid hasn't tested any other charge. The valence-band top is the perfect cell's highest level, moved by r²SCAN's step from its k-point to the true top, and the gap of 1.2 eV is HSE06's by our DFT code.", "The defect is neutral at every Fermi level, with no level found in the gap. No positive state was found to be stable in the gap. No negative state was found to be stable in the gap (though the crossing (0/−1) lies only 0.16 eV inside the conduction band).", "Counting from the valence-band top, the study from r²SCAN+rVV10's energies, in the same gap, has no level in the gap.", "At a charge of 0, with two unpaired electrons and 85% of the atoms' spin on one Ni, it has 4 Se at 2.33 to 2.46 Å, where Mg had 4 Se at 2.52 to 2.61 Å.", "In HSE06 some of the charge is in a band at a charge of +2, so that state is left out."]}, "run_times": {"this_property": ["Our DFT code, r²SCAN single point, 2 runs (8 atoms): 10 s (48 k-points) and 22 s (200 k-points) on 4 vCPUs (AMD EPYC).", "Our DFT code, r²SCAN single point with band energies (8 atoms, 120 k-points, bands at 146 k-points): 12 s on 16 vCPUs (AMD EPYC).", "Our DFT code, r²SCAN single point with band energies (8 atoms, 120 k-points, bands at 21 k-points): 20 s on 4 vCPUs (AMD EPYC).", "Our DFT code, HSE06 single point with band energies (8 atoms, 80 k-points, bands at 1 k-point): 86 s on 16 vCPUs (AMD EPYC).", "Our DFT code, r²SCAN single point with band energies (8 atoms, 108 k-points, bands at 4 k-points): 17 s on 4 vCPUs (AMD EPYC).", "Our DFT code, r²SCAN DFPT Γ-point phonons, permittivity and Born charges with their ground state (8 atoms, 200 k-points, further k-points of its own for the field's response): 2.0 min on 16 vCPUs (AMD EPYC).", "pydefect, finite-size charge corrections, 26 runs: 1 to 4 s each on 4 vCPUs (AMD EPYC), summing to 71 s.", "Its runs, timed or not, include those on the perfect crystal, and the semilocal search for the defect's structures."]}}